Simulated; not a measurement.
{"formula": "Cs2NaTiF6", "space_group": "C2/m", "property": "orbital make-up of the electronic states", "method": {"name": "r²SCAN+U (U = 1.4 eV on Ti), with Löwdin's projections of the states", "program": "our DFT code", "known_error": "In our tests on eleven compounds of Cr to Ni, VASP's U, which acts on other orbitals than our DFT code's, gave the d states 1 to 9 points more of the valence edge, in one made the lowest empty state another band's, and moved the d states' centre up by up to 0.4 eV and the anion's p down by up to 0.6 in the five where those were compared, while another choice of orbitals often changes a share by 10 to 60% of itself."}, "notes": ["Our DFT code projects the states on free atoms' orbitals, made orthogonal by Löwdin's method, and our own script averages over energy, so counts and shares are approximate.", "A shell's centre is the mean energy of the middle 80% of its filled states, over all its element's atoms, and its marks are the means around their 10% and 90% points. Its count includes its share of the bonds, so a formally empty shell has one too.", "What a shell has below the lowest energy that is counted, as in the 2s bands of N, O and F, is left out, so its count can be short.", "Energies are from the valence-band top, and states are counted down to −12 eV, or −17 for Cs 5p. A shell may have gaps between its marks, so its centre is a mean and needn't be a level. Weight in a distant band can pull a mark far out, and the centre too.", "The U lowers the filled states of the shell that it acts on and raises the empty ones, so these figures depend on its size.", "The shares of the highest filled and the lowest empty state are means over any states that are degenerate with them. Those within 0.3 eV can differ, since a flatter band nearby can outweigh that state.", "The rest of the states lies in shells that aren't named, such as most elements' outer s, or in no orbital, as between the atoms. Most metals' empty p shells aren't projected on, so their neighbours' counts and shares take in part of that weight.", "The empty d shell of Cs isn't projected on, so the other atoms' shares take in part of that weight.", "These states are calculated without spin–orbit coupling, which would split Cs 5p.", "The remaining notes are on the crystal's structure and ground state.", "In our tests on five chlorides and bromides, the gap in r²SCAN with a U was up to 1.5 eV too narrow. We have tested no fluoride, whose gap may be several eV too narrow.", "r²SCAN+U can choose the wrong magnetic order, or give one to a crystal that really has none.", "A U can give moments to a compound with one d electron that really has none, as it does the metal SrVO₃, and VO₂, whose ions really pair.", "With a U, an order of the d orbitals can distort a crystal far more than it really does."], "caution": "The crystal's structure or ground state is in some doubt; see the notes after the results.", "structure": {"cell": {"a": 10.914, "b": 6.316, "c": 10.804, "beta": 109.77}, "sites": [["Cs", "4i", 0.1311, 0, 0.3817], ["Cs", "4i", 0.2797, 0, 0.8464], ["Na", "4i", 0.406, 0, 0.2096], ["Ti", "2a", 0, 0, 0], ["Ti", "2d", 0, 0.5, 0.5], ["F", "4i", 0.1903, 0, 0.1109], ["F", "4i", 0.3935, 0, 0.6194], ["F", "8j", 0.037, 0.2274, 0.8918], ["F", "8j", 0.1073, 0.28, 0.6159]], "relaxed_in": "r²SCAN+U (U = 1.4 eV on Ti)", "starting_structure": "a calculated one from the Materials Project"}, "values": {"filled_shells": {"Cs 5p": {"electrons_per_atom": 5.9, "centre_eV": -8.78, "lower_mark_eV": -9.1, "upper_mark_eV": -7.5}, "Ti 3d": {"electrons_per_atom": 2.0, "centre_eV": -3.69, "lower_mark_eV": -6.7, "upper_mark_eV": 0.0}, "F 2p": {"electrons_per_atom": 5.7, "centre_eV": -5.5, "lower_mark_eV": -6.5, "upper_mark_eV": -4.7}}, "shares_within_0.3_eV_of_the_valence_band_top_percent": {"Ti 3d": 83, "F 2p": 15, "the rest": 2}, "shares_within_0.3_eV_of_the_conduction_band_bottom_percent": {"Ti 3d": 88, "F 2p": 9, "the rest": 2}, "shares_of_the_highest_filled_state_percent": {"Ti 3d": 83, "F 2p": 15, "the rest": 2}, "shares_of_the_lowest_empty_state_percent": {"Ti 3d": 87, "F 2p": 9, "the rest": 4}, "other_spins_edge_below_the_valence_band_top_eV": 4.59, "other_spins_edge_above_the_conduction_band_bottom_eV": 0.65, "top_and_bottom_have_opposite_spins": false}, "ground_state": {"method": "r²SCAN+U", "program": "our DFT code", "energy_above_hull_meV_per_atom": 0, "magnetic_order": "ferromagnetic", "kind_of_order_is_decided_in_this_method": false}, "notes_on_the_results": {"notes": ["The highest energy at which Cs 5p holds most of the states is −8.39 eV, and the next band begins 1.40 eV above that.", "The remaining notes are on the crystal's structure and ground state.", "The crystal's relaxation began in space group R-3m with 20 atoms in the primitive cell, and didn't keep that symmetry.", "The magnetic order is undecided, since the lowest states are too close to rank with confidence.", "The electrons with a U may settle in several states, and this is the lowest that a search found in this cell."]}, "run_times": {"this_property": ["Our DFT code, r²SCAN+U single point with density of states (20 atoms, 5×5×5 k-mesh, 11×11×11 k-mesh for the density of states, spin-polarised): 14 min on 16 vCPUs (AMD EPYC)."]}}